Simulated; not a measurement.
{"formula": "Dy2O2S", "space_group": "P-3m1", "property": "effective masses", "method": {"name": "r²SCAN without spin–orbit coupling or phonons, as the bare bands' conductivity masses, averaged over each edge's carriers at 300 K", "program": "Our DFT code and BoltzTraP2 26.3.1", "known_error": "We have no test with 4f electrons in the core, and in our tests against HSE06 with spin–orbit coupling, r²SCAN's mean masses were 8% off for the electrons of 12 semiconductors and 13% off for the holes of nine, which were mostly too light."}, "notes": ["A carrier's mass is the harmonic mean over directions.", "The distance to the next band is the least at one k-point, among the states within 0.1 eV of the edge.", "Real 4f levels, which are left out, can lie within the gap, and then take the place of a band edge.", "The remaining notes are on the crystal's structure and ground state.", "Dy is calculated as trivalent, with its 4f electrons held in the core, so their moment and levels are left out. Its PAW file is pslibrary's, regenerated with an added f projector that was set by agreement with VASP.", "The gap in r²SCAN is usually too narrow, but the 4f levels that are left out, above all Pr's and Tb's, can really lie inside a wide gap, and make the real one narrower still."], "caution": "The crystal's structure or ground state is in some doubt; see the notes after the results.", "structure": {"cell": {"a": 3.786, "c": 6.583}, "sites": [["Dy", "2d", "1/3", "2/3", 0.283], ["O", "2d", "1/3", "2/3", 0.6289], ["S", "1a", 0, 0, 0]], "relaxed_in": "r²SCAN", "starting_structure": "a calculated one from the Materials Project"}, "values": {"electron_mass_mₑ": 0.67, "electron_masses_by_direction_mₑ": {"in the ab plane": 0.61, "along c": 0.82}, "electron_density_of_states_mass_mₑ": 1.0, "effective_density_of_conduction_states_at_300_K_per_cm3": 2.7e+19, "conduction_bottom_at": "K", "distance_to_the_next_conduction_band_eV": 2.24, "hole_mass_mₑ": 1.1, "hole_masses_by_direction_mₑ": {"in the ab plane": 0.78, "along c": 5.0}, "hole_density_of_states_mass_mₑ": 2.8, "effective_density_of_valence_states_at_300_K_per_cm3": 1.2e+20, "valence_top_at": "A", "distance_to_the_next_valence_band_eV": 0.0}, "ground_state": {"method": "r²SCAN", "program": "our DFT code", "energy_above_hull_meV_per_atom": 0, "magnetic_order_without_4f_moments": "none"}, "notes_on_the_results": {"notes": ["Two bands meet at the valence top.", "The remaining notes are on the crystal's structure and ground state.", "Learned potentials relaxed some other structures of this formula and put them higher, and DFT didn't calculate them, so one may still be lower."]}, "run_times": {"this_property": ["Our DFT code, r²SCAN single point with band energies, 5 runs (5 atoms, 144 k-points): from 4 s (bands at 199 k-points) to 8 s (bands at 320 k-points) on 4 vCPUs, summing to 29 s.", "BoltzTraP2, band interpolation and Boltzmann transport (5 atoms, 4 bands, 491 irreducible k-points): 9 s on 4 vCPUs (AMD EPYC).", "Together these used 2.5 vCPU-minutes."]}}